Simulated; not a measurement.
{"fragment": "Al(CH3CH(CH2)CH3)Cl2", "formula": "AlC4H9Cl2", "abbreviations": {"CH3CH(CH2)CH3": "isobutyl, C4H9"}, "face": "D0₂₃-ZrAl₃(110)", "about": "Part of a network of reactions for the thermal atomic layer deposition of ZrAl3 on itself. The slab was cut from the crystal at rev-vdW-DF2's lattice (a = 4.007, c = 17.296 Å), and is 8.6 Å thick, with its lowest 57% of atoms held and Al outermost. In rev-vdW-DF2 it had the lowest surface energy of 26 endings of 5 low-index faces that aren't polar, each in its smallest cell, at chemical potentials midway between those of the film's equilibria with its two neighbouring solids. In rev-vdW-DF2's tests of this slab with Cl, CO and an adatom, a finer k-mesh than the energies' moved an energy of adsorption by up to 0.03 eV (1.9%), a wider cell (where the site was the same) by 0.01 eV (0.7%), and more held layers by 0.05 eV (3.6%), where the percentages are of those energies' mean size. The film is taken to be this form of the crystal, though it may grow in another, or be amorphous.", "method": "Plane-wave PAW DFT. rev-vdW-DF2 made the structures and vibrations, from starts that learned potentials proposed, and r²SCAN+rVV10, optB88-vdW and RPBE are single points on those structures. optB88-vdW is close kin to rev-vdW-DF2, so their agreement shows little, and RPBE has no dispersion, so it binds large fragments too weakly. A star marks what is adsorbed. Each fragment is alone in its cell on a clean face, where a film that grows is crowded and rough. Energies are electronic, with no zero-point energy unless they say so. The slab is Al66Zr18, with its lowest 48 atoms held, in a cell of 1.47 nm² by 27.5 Å, with a dipole correction. Its k-mesh is 2×2 shifted for structures and 3×3 shifted for energies, which are extrapolated from a Gaussian smearing of 0.2 eV. Each energy had a search for lower electronic states. rev-vdW-DF2's also tested for a magnet, and the other methods have spin only where it found one. Free molecules and solids were relaxed in rev-vdW-DF2 too, in cells and meshes of their own, and each method has one cutoff for them and the slab. Atoms count as bonded within 1.22 times the sum of their covalent radii plus 0.1 Å, and hollows of different stacking aren't told apart. Wavenumbers are with the slab held still, so by the reduced mass the stretch of a bond to one of its atoms is too low, by up to about half where that atom is much the lighter.", "search": "The learned potential PET-MAD relaxed 112 starts, which were made by docking it at random sites. It then tried 96 changes to the lowest. Another learned potential relaxed 144 more starts. DFT relaxed 5 of the proposed structures.", "known_errors": ["Against 9 binding energies of H, O and small molecules on Ru, Rh and Ir, derived from measurements, the mean absolute error was 0.33 eV (29% of the mean size) in rev-vdW-DF2, 0.49 (43%) in r²SCAN+rVV10, 0.33 (29%) in optB88-vdW and 0.29 (25%) in RPBE. In rev-vdW-DF2, all of them were too strong. RPBE's error is mostly that of NH₃ and two alkanes, which it binds too weakly or not at all. In rev-vdW-DF2, 7 differences between them of over 0.2 eV (0.61 on average) were 25% off, and 100% had the right sign. So rev-vdW-DF2 missed our pass mark (0.2 eV and 25%, with differences under 50% off and 85% right in sign). Trends between faces are barely tested. No measured case had a halogen, a precursor or a large ligand, or was on Mo or a compound.", "In all 26 whole reactions that were checked against tabulated enthalpies (of metal halides, carbonyls and RuO₄), all four methods put the way from the gaseous precursor to the film too far uphill, by a mean 1.6 to 1.9 eV a molecule (47% to 57% of the mean size). Their spread doesn't show this error, and how it's shared among the steps is unknown.", "A random 75 early fragments were searched again, about three times as hard and from another seed. In rev-vdW-DF2 that found a state over 0.1 eV lower (3% of a mean formation energy) in 6 of them, by at most 0.8 eV. The larger ones among them had had about 50 to 65 starts on PET-MAD, where later ones have 112."], "first_starts_that_became_something_else_on_PET-MAD": {"Al(CH3CH(CH2)CH3)Cl* + Cl*": 5}, "adsorption_energy_eV": {"reaction": "Al(CH3CH(CH2)CH3)Cl2(g) → Al(CH3CH(CH2)CH3)Cl2*", "rev-vdW-DF2": -2.1, "r²SCAN+rVV10": -2.19, "optB88-vdW": -2.12, "RPBE": -0.94, "range": "1.25 eV, 68% of their mean size (0.09 eV without RPBE)", "signs": "agree"}, "formation_energy_eV": {"reaction": "Al(solid) + 4 CH4(g) + 2 HCl(g) → Al(CH3CH(CH2)CH3)Cl2* + 4.5 H2(g)", "rev-vdW-DF2": -1.71, "r²SCAN+rVV10": -1.55, "optB88-vdW": -1.98, "RPBE": 0.12, "range": "2.10 eV, 157% of their mean size (0.43 eV without RPBE)", "signs": "differ, but only by RPBE's"}, "desorption": {"about": "Whole, by detailed balance with an ideal gas, assuming that every collision sticks with no barrier, on 15 sites a nm². It may react sooner. The adsorbate's atoms vibrate harmonically on a rigid slab, with imaginary modes and those under 50 cm⁻¹ raised to that, which understates the entropy of what is loosely bound.", "°C": [200, 300, 400], "rev-vdW-DF2_zero_point_change_on_adsorbing_eV": -0.01, "free_energy_of_adsorption_at_10_Pa_eV": {"rev-vdW-DF2": [-0.7, -0.42, -0.14], "r²SCAN+rVV10": [-0.79, -0.51, -0.23], "optB88-vdW": [-0.72, -0.44, -0.16], "RPBE": [0.46, 0.74, 1.02]}, "log10_rate_constant_per_s": {"rev-vdW-DF2": [-3.7, 0.1, 2.7], "r²SCAN+rVV10": [-4.6, -0.7, 2.0], "optB88-vdW": [-3.9, -0.1, 2.6], "RPBE": [8.7, 10.3, 11.4], "range": [13.3, 11.0, 9.4], "range_without_RPBE": [0.9, 0.8, 0.7]}}, "in_rev-vdW-DF2": {"bonded": "Al to 3 Al and 1 Zr; Cl to 1 Al (×2)", "bonds_to_the_slab_Å": {"Al1–Al(s)": [2.93, 3.06, 3.07], "Al1–Zr(s)": [2.93], "Cl15–Al(s)": [2.37], "Cl16–Al(s)": [2.32]}, "own_bonds_Å": {"Al1–C2": 1.99, "C2–C5": 1.53, "C5–C7": 1.53, "C5–C11": 1.53, "Al1–Cl15": 2.37, "Al1–Cl16": 2.45}, "bader_charge_e": -1.13, "bader_charges_e": {"Al1": 1.37, "C2": -0.65, "C5": 0.08, "C7": 0.02, "C11": 0.01, "Cl15": -0.88, "Cl16": -0.87}, "work_function_eV": {"clean": 4.21, "with_it": 4.43}, "d_band_centre_of_the_bonded_atoms_when_clean_eV": 1.24, "largest_move_of_a_slab_atom_Å": 0.15, "wavenumbers_cm-1": "27 53 60 63 84 92 117 132 153 170 188 197 238 268 274 292 337 378 415 608 636 804 888 930 937 993 1048 1141 1155 1177 1293 1300 1346 1363 1379 1417 1434 1442 1447 2813 2872 2908 2917 2923 2963 2985 2989 2990", "poses_and_their_eV_above_it_on_the_structures_mesh": [["Al to 3 Al and 1 Zr; Cl to 1 Al (×2)", 0.0], ["Al to 4 Al and 1 Zr; Cl to 1 Al (×2)", 0.02], ["Al to 2 Al and 1 Zr; Cl to 1 Al (×2)", 0.02]], "structure_Å": "Al1 0.00 0.00 1.48; C2 0.81 1.12 2.91; H3 0.58 0.63 3.88; H4 0.22 2.06 2.91; C5 2.30 1.46 2.84; H6 2.53 1.79 1.80; C7 2.66 2.64 3.75; H8 2.08 3.53 3.50; H9 3.73 2.90 3.67; H10 2.46 2.38 4.81; C11 3.17 0.24 3.16; H12 2.96 -0.61 2.49; H13 4.25 0.47 3.06; H14 2.99 -0.10 4.19; Cl15 0.34 -2.24 2.18; Cl16 -2.28 0.12 2.36; Zr(s) -0.05 0.11 -1.45; Al(s) -0.55 2.61 -0.04; Al(s) -2.52 0.57 0.09; Al(s) 0.52 -2.53 -0.16"}, "run_times": ["a search for a fragment's poses with the learned potential PET-MAD (100 atoms): 778 s on 16 vCPUs (AMD EPYC).", "relaxations with a learned potential, and not DFT (100 atoms): 33 s on one shared H100.", "rev-vdW-DF2 relaxation of a slab, 6 runs (84 to 100 atoms): 34 to 848 s each on 16 vCPUs (AMD EPYC, Intel Xeon).", "rev-vdW-DF2 single point on a slab, with a search for lower electronic states, 4 runs (84 to 100 atoms): 20 to 901 s each on 16 vCPUs (AMD EPYC, Intel Xeon).", "r²SCAN+rVV10 single point on a slab, with a search for lower electronic states, 2 runs (84 to 100 atoms): 112 to 146 s each on 16 vCPUs (AMD EPYC).", "optB88-vdW single point on a slab, with a search for lower electronic states, 2 runs (84 to 100 atoms): 61 to 71 s each on 16 vCPUs (AMD EPYC, Intel Xeon).", "RPBE single point on a slab, with a search for lower electronic states, 2 runs (84 to 100 atoms): 30 to 38 s each on 16 vCPUs (AMD EPYC).", "rev-vdW-DF2 force constants of an adsorbate by finite differences in the DFT code, 3 runs (100 atoms): 428 to 591 s each on 16 vCPUs (AMD EPYC)."]}